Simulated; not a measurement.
{"material": "amorphous Tb₀.₈Mg₀.₂O₁.₄ on GaN", "family": "amorphous insulators on GaN and silicon carbide", "design": {"channel": "GaN", "host": "Tb", "guest": "Mg", "share": 0.2, "nitrogen": 0}, "what": "one cell of amorphous Tb₀.₈Mg₀.₂O₁.₄", "formula": "Mg8Tb32O56", "method": "Quenched from the melt with the learned potential PET-MAD, which also gave the vibrations, and relaxed with its cell in r²SCAN (our DFT code). The gap with vibrations is from one snapshot, so its difference from the gap at rest is noisy. A gap is at Γ. It passes over one filled level for every 20 anions, and up to as many empty ones that are spread over fewer than ten atoms. The optical permittivity is from r²SCAN in VASP.", "check_against_measurements": {"summary": "Barriers for holes were compared with 18 photoemission values from three groups, mostly of simple oxides on GaN. A change of insulator within one group's values was 0.63 eV off, against 1.03 eV for predicting no change, but among the metal oxides alone it was hardly better than predicting no change. Barriers for electrons failed the same check (1.6 eV off, no better than no change), and oxynitrides, the interface's own dipole and the other properties are unchecked.", "properties": {"barrier for holes": {"bar": "missed, with an error in a change of 0.63 eV, where 0.5 was allowed and predicting no change gives 1.03", "least_change_taken_as_resolved": "0.65 eV"}}, "failed": {"barrier for electrons": "an error in a change of 1.63 eV, against a bar of 0.50 and 1.60 for predicting no change"}}, "known_limit": "Against 12 measured cases on GaN and SiC, ten of this method's conduction edges were within about 0.8 eV, as often high as low. MgO's was about 3 eV too low, and that of an oxide of Al and Ti 1.5 eV too high. So a change in the barrier for electrons between insulators was no better than predicting none. Where our DFT code holds a lanthanide's 4f shell in the core, it uses pslibrary's PAW files with an added f projector. That projector was set by agreement with VASP, so a repeat in VASP isn't wholly independent.", "caveats": ["The learned potential treated Tb as Y. DFT has Tb with its 4f shell in the core, so the edges leave out any 4f levels.", "By our own rule, a cell is partly crystallised if its cations' strongest Bragg peak is over half a perfect crystal's. Glassy ones have 0.15 to 0.4 of it, and some lie between.", "The hybrid's gaps of these glasses can miss those of real films by about 2 eV either way. Silica's is 9.9 eV against a measured 8.9 (Afanas'ev and Stesmans, 2000), and MgO's barriers on GaN are 2.3 eV for holes and 0.1 for electrons, against a measured 1.2 and 2.8 (Supardan and colleagues, 2019)."], "quench_ps": 14.1, "partly_crystallised": false, "density_g_cm3": 7.399, "optical_permittivity_zz": 3.797, "gap_ev": {"r2scan": 3.934, "hse06": 4.908, "dielectric_dependent_pbe0": 5.758, "dielectric_dependent_pbe0_with_vibrations": 5.444}, "cations": {"Mg": {"anions_around": 4.375, "median_bond_angstrom": 2.006}, "Tb": {"anions_around": 6.156, "median_bond_angstrom": 2.297}}, "largest_force_left_ev_angstrom": 0.052, "structure_from_learned_potential": {"lattice_angstrom": [[11.116, 0.0, 0.0], [0.0, 11.116, 0.0], [0.0, 0.0, 11.116]], "sites_fractional": [["Tb", 0.4175, 0.9291, 0.6541], ["Tb", 0.9891, 0.8562, 0.9339], ["O", 0.5088, 0.6169, 0.4556], ["Mg", 0.3991, 0.4022, 0.2361], ["O", 0.9879, 0.5373, 0.6403], ["O", 0.169, 0.5964, 0.4568], ["O", 0.0141, 0.1378, 0.6767], ["Tb", 0.9912, 0.541, 0.8459], ["O", 0.8424, 0.8975, 0.0846], ["Tb", 0.1606, 0.2978, 0.3104], ["O", 0.6841, 0.6125, 0.6837], ["O", 0.7232, 0.396, 0.4951], ["Tb", 0.1913, 0.092, 0.7746], ["Tb", 0.5213, 0.5189, 0.7617], ["O", 0.8154, 0.6309, 0.4566], ["O", 0.5559, 0.385, 0.16], ["O", 0.2771, 0.0663, 0.6065], ["O", 0.2463, 0.8732, 0.3316], ["O", 0.5989, 0.336, 0.8438], ["Tb", 0.0349, 0.3325, 0.6204], ["Mg", 0.7368, 0.4341, 0.8871], ["O", 0.7731, 0.1381, 0.5303], ["Tb", 0.8561, 0.0052, 0.6582], ["O", 0.5257, 0.1059, 0.6119], ["Tb", 0.5121, 0.5941, 0.0677], ["O", 0.8862, 0.4139, 0.972], ["Tb", 0.7189, 0.0309, 0.9537], ["O", 0.2364, 0.1322, 0.384], ["O", 0.4932, 0.8704, 0.4783], ["Tb", 0.6744, 0.5332, 0.3578], ["Mg", 0.6489, 0.8598, 0.1701], ["Tb", 0.859, 0.8272, 0.4147], ["Tb", 0.0902, 0.7123, 0.6035], ["Tb", 0.6579, 0.2602, 0.6611], ["O", 0.2723, 0.0079, 0.0977], ["O", 0.7374, 0.9439, 0.3027], ["O", 0.5594, 0.1147, 0.0646], ["Tb", 0.3799, 0.2209, 0.5247], ["O", 0.0912, 0.7606, 0.0808], ["O", 0.2536, 0.8165, 0.6094], ["O", 0.991, 0.8754, 0.5581], ["Tb", 0.6984, 0.7474, 0.8358], ["Tb", 0.9019, 0.3422, 0.1492], ["Tb", 0.4726, 0.2815, 0.9881], ["O", 0.3638, 0.7205, 0.0005], ["O", 0.3333, 0.3682, 0.3896], ["O", 0.3092, 0.2685, 0.155], ["Tb", 0.2606, 0.4036, 0.8136], ["O", 0.0872, 0.4655, 0.2047], ["O", 0.8378, 0.1661, 0.0339], ["O", 0.9911, 0.3392, 0.4231], ["O", 0.4806, 0.3758, 0.6228], ["O", 0.0049, 0.9642, 0.3278], ["Tb", 0.3374, 0.5098, 0.5211], ["Tb", 0.8531, 0.6735, 0.1292], ["Tb", 0.6266, 0.0215, 0.4529], ["O", 0.6402, 0.5769, 0.9236], ["O", 0.0759, 0.3397, 0.8215], ["O", 0.9709, 0.7201, 0.2858], ["O", 0.4757, 0.8826, 0.2088], ["O", 0.661, 0.6814, 0.1958], ["Mg", 0.6123, 0.2165, 0.2145], ["Tb", 0.2837, 0.7268, 0.8164], ["Tb", 0.9933, 0.5435, 0.37], ["Tb", 0.365, 0.0482, 0.2612], ["Tb", 0.9164, 0.2272, 0.8619], ["O", 0.7809, 0.2229, 0.2657], ["O", 0.8744, 0.6773, 0.9333], ["O", 0.3294, 0.5663, 0.7122], ["O", 0.3018, 0.2174, 0.8889], ["O", 0.5106, 0.1523, 0.349], ["O", 0.2286, 0.3395, 0.6178], ["O", 0.0559, 0.0575, 0.9185], ["O", 0.1717, 0.549, 0.9172], ["O", 0.8253, 0.902, 0.8255], ["Tb", 0.8836, 0.0554, 0.2061], ["Mg", 0.8068, 0.5163, 0.6056], ["Mg", 0.8222, 0.2701, 0.4269], ["Tb", 0.1532, 0.9745, 0.4748], ["O", 0.7273, 0.8757, 0.563], ["O", 0.0413, 0.2011, 0.1805], ["O", 0.7585, 0.1308, 0.7872], ["O", 0.3177, 0.9355, 0.8353], ["O", 0.8351, 0.503, 0.2379], ["O", 0.8301, 0.3757, 0.7341], ["Tb", 0.1794, 0.1612, 0.0468], ["Mg", 0.5995, 0.7368, 0.5717], ["O", 0.0839, 0.7402, 0.7978], ["Mg", 0.0961, 0.8413, 0.2371], ["Tb", 0.4053, 0.7554, 0.342], ["Tb", 0.4184, 0.9097, 0.008], ["Tb", 0.2036, 0.6009, 0.0984], ["O", 0.6108, 0.8605, 0.9851], ["O", 0.3709, 0.5814, 0.2167], ["O", 0.5072, 0.7657, 0.7372], ["O", 0.4109, 0.4656, 0.9409]]}, "structure_after_r2scan": {"lattice_angstrom": [[11.071, -0.149, -0.016], [-0.149, 10.935, 0.033], [-0.016, 0.033, 11.452]], "sites_fractional": [["Tb", 0.4207, 0.9309, 0.6539], ["Tb", 0.991, 0.855, 0.9323], ["O", 0.5121, 0.6167, 0.455], ["Mg", 0.4034, 0.4032, 0.2363], ["O", 0.9876, 0.5341, 0.6411], ["O", 0.1711, 0.5988, 0.4586], ["O", 0.0128, 0.1367, 0.6824], ["Tb", 0.9883, 0.5398, 0.8419], ["O", 0.8371, 0.8955, 0.0845], ["Tb", 0.1607, 0.2976, 0.3109], ["O", 0.6853, 0.6124, 0.6834], ["O", 0.7276, 0.3936, 0.4955], ["Tb", 0.1936, 0.0943, 0.7745], ["Tb", 0.5213, 0.5173, 0.7629], ["O", 0.8215, 0.6288, 0.4561], ["O", 0.5578, 0.3805, 0.159], ["O", 0.2781, 0.0682, 0.6081], ["O", 0.2473, 0.8732, 0.3329], ["O", 0.5935, 0.3329, 0.8432], ["Tb", 0.0349, 0.331, 0.6183], ["Mg", 0.7358, 0.4298, 0.8888], ["O", 0.7772, 0.1385, 0.5326], ["Tb", 0.8536, 0.0026, 0.6587], ["O", 0.5285, 0.107, 0.6053], ["Tb", 0.5137, 0.6139, 0.0639], ["O", 0.8872, 0.4102, 0.9707], ["Tb", 0.7166, 0.026, 0.9549], ["O", 0.2393, 0.1325, 0.3867], ["O", 0.4891, 0.8709, 0.4795], ["Tb", 0.6759, 0.5314, 0.3576], ["Mg", 0.6491, 0.8592, 0.1717], ["Tb", 0.8603, 0.8293, 0.4126], ["Tb", 0.0872, 0.7119, 0.604], ["Tb", 0.6599, 0.2614, 0.6613], ["O", 0.2594, 0.9995, 0.1023], ["O", 0.7366, 0.9441, 0.3028], ["O", 0.5522, 0.1057, 0.0638], ["Tb", 0.3821, 0.222, 0.5215], ["O", 0.0825, 0.7578, 0.083], ["O", 0.2534, 0.8179, 0.6122], ["O", 0.9894, 0.8764, 0.5564], ["Tb", 0.6983, 0.7441, 0.8361], ["Tb", 0.9032, 0.344, 0.1472], ["Tb", 0.4734, 0.287, 0.9921], ["O", 0.3566, 0.7273, 0.0003], ["O", 0.3368, 0.3736, 0.3886], ["O", 0.3111, 0.2621, 0.1611], ["Tb", 0.2605, 0.4049, 0.8147], ["O", 0.0864, 0.466, 0.2038], ["O", 0.835, 0.1639, 0.0343], ["O", 0.9947, 0.3362, 0.4233], ["O", 0.4832, 0.3774, 0.6232], ["O", 0.0075, 0.9665, 0.3273], ["Tb", 0.3388, 0.5121, 0.5247], ["Tb", 0.8572, 0.6765, 0.1286], ["Tb", 0.6271, 0.0225, 0.4501], ["O", 0.6413, 0.5726, 0.9248], ["O", 0.074, 0.3433, 0.8155], ["O", 0.9719, 0.7235, 0.285], ["O", 0.4743, 0.8809, 0.2084], ["O", 0.6641, 0.681, 0.2], ["Mg", 0.6126, 0.214, 0.2129], ["Tb", 0.284, 0.7281, 0.8165], ["Tb", 0.9958, 0.5447, 0.3675], ["Tb", 0.3618, 0.0501, 0.2597], ["Tb", 0.9163, 0.2243, 0.862], ["O", 0.7815, 0.2211, 0.2655], ["O", 0.8746, 0.6764, 0.9333], ["O", 0.3299, 0.5668, 0.7124], ["O", 0.3005, 0.2192, 0.8951], ["O", 0.5124, 0.1534, 0.3465], ["O", 0.2302, 0.3382, 0.6187], ["O", 0.0552, 0.0603, 0.9171], ["O", 0.1714, 0.5526, 0.9142], ["O", 0.826, 0.9031, 0.8287], ["Tb", 0.8834, 0.0542, 0.2052], ["Mg", 0.8066, 0.5174, 0.6046], ["Mg", 0.8234, 0.2686, 0.424], ["Tb", 0.1573, 0.9712, 0.476], ["O", 0.7264, 0.8737, 0.559], ["O", 0.0417, 0.2005, 0.1797], ["O", 0.7535, 0.1273, 0.7881], ["O", 0.3207, 0.9399, 0.835], ["O", 0.8354, 0.5022, 0.2392], ["O", 0.8267, 0.3793, 0.7397], ["Tb", 0.1772, 0.16, 0.0478], ["Mg", 0.5984, 0.736, 0.5731], ["O", 0.082, 0.7432, 0.7951], ["Mg", 0.0993, 0.8462, 0.234], ["Tb", 0.4047, 0.7531, 0.3406], ["Tb", 0.4161, 0.9205, 0.0096], ["Tb", 0.2046, 0.6021, 0.093], ["O", 0.6045, 0.8444, 0.9899], ["O", 0.3735, 0.5822, 0.2095], ["O", 0.5076, 0.7642, 0.7379], ["O", 0.4092, 0.4719, 0.9439]]}, "run_times": ["r²SCAN and HSE06 on the channel's crystal in our DFT code (4 atoms): 11 s on 16 vCPUs (Intel Xeon).", "melt, quench and vibrations of the glass with PET-MAD, 6 runs (96 atoms): 1,300 to 1,656 s each on 4 vCPUs (AMD EPYC).", "r²SCAN relaxation of the glass in our DFT code, 6 runs (96 atoms): 92 to 637 s each on 16 vCPUs (AMD EPYC, Intel Xeon).", "levels of the glass in our DFT code, once with HSE06 and twice with dielectric-dependent PBE0, 6 runs (96 atoms): 209 to 349 s each on 16 vCPUs (AMD EPYC, Intel Xeon).", "melt and quench of the insulator on the channel with PET-MAD, 10 runs (285 atoms): 995 to 2,160 s each on 16 vCPUs (AMD EPYC, Intel Xeon).", "r²SCAN relaxation of the stack in our DFT code, 10 runs (375 atoms): 331 to 1,245 s each on 16 vCPUs (AMD EPYC, Intel Xeon)."]}